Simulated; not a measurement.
{"material": "amorphous La₀.₅Ti₀.₅O₁.₀₇N₀.₄₆ on monolayer MoS₂", "family": "amorphous insulators on monolayer channels", "design": {"channel": "MoS2", "host": "La", "guest": "Ti", "share": 0.5, "nitrogen": 0.3}, "what": "one periodic stack of amorphous La₀.₅Ti₀.₅O₁.₀₇N₀.₄₆ and monolayer MoS₂, with two interfaces", "formula": "La22Mo12Ti22H8N22O48S24", "method": "A stack is periodic, with one perfect trigonal prismatic sheet of 12 formula units between the two faces of a film of the insulator. The film was melted and quenched alone by the learned potential PET-MAD, with every mass set to 25 u, and four hydrogens on each face, which extra anions balance (two H₂O in an oxide). Restraints kept it within 21 Å, the anions apart, and each hydrogen on an anion near its face. That potential, with D3's dispersion, laid the sheet on the film and set the stack's height. Then r²SCAN+rVV10 relaxed its atoms for up to about eight steps at Γ, and r²SCAN at one other k-point lined up the sheet and the film's middle by the potentials at their atoms. The insulator's edges are medians over 6 cells of the glass alone, which PET-MAD quenched and r²SCAN relaxed. They are from PBE0 with 1/ε∞ of exact exchange, in one snapshot of PET-MAD's zero-point and 300 K vibrations. The sheet is cut from the 2H crystal, as r²SCAN+rVV10 relaxes that. Its edges are the free sheet's in HSE06, each moved as spin–orbit coupling moves r²SCAN's. The code is our DFT code, but for the crystal, the spin–orbit shifts and the glass's ε∞, which are VASP's.", "check_against_measurements": {"summary": "This method failed its check, against 20 barriers for holes by photoemission on MoS₂ and WS₂ of one or more layers. A change of insulator was 1.31 eV off (root mean square), where 0.5 was allowed and predicting no change gives 1.28. The values were 1.0 eV off, and the worst, one each of TiO₂ and ZnO, 2.5 eV. Three changes of channel on silica were 0.95 eV off, against 0.57. Six conduction edges by internal photoemission were from 0.4 eV too low to 1.4 eV too high. These figures are from before hydrogen was tethered to the anions in the melt. The channel's gap, which the barrier for electrons subtracts, is unchecked, as are the density, the permittivity and the bonds.", "properties": {}}, "caveats": ["The barriers rest on the dipoles of the film's faces, which the potential and the assumed amount of hydrogen set, and the standard errors leave that out. The potential feels no long-range field, and nothing keeps a film unpolarised. So a stack's barriers are for the film's middle, between faces whose own can differ by 2 eV. An insulator that is grown on a sheet may meet it quite differently, and its screening of the sheet's gap isn't included.", "A stack has a gap if r²SCAN gives it over 0.3 eV at its one k-point. The others are averaged in, and the mean is unsound if they are the majority.", "By our own rule, a cell is partly crystallised if its cations' strongest Bragg peak is over half a perfect crystal's. Glassy ones have 0.15 to 0.4 of it, and some lie between.", "The hybrid's gaps of these glasses can miss those of real films by about 2 eV either way. Silica's is 9.9 eV against a measured 8.9 (Afanas'ev and Stesmans, 2000).", "The quick quench leaves defects in some films, such as molecules of water, or silicon with under four anions."], "against_photoemission": "This very pair wasn't compared. In the check's TiO₂ on monolayer MoS₂, the barrier for holes is within 0.1 eV of one group's measured value. In the check's TiO₂ on multilayer MoS₂, the barrier for holes is 2.49 eV above one group's measured value. Those two groups' measurements conflict by about 2.5 eV, once the calculated change with thickness is allowed for. Nitrogen moves the valence edge, and this design may miss by another amount.", "this_stack": {"electron_barrier_ev": 2.187, "hole_barrier_ev": -0.457, "r2scan_gap_at_one_k_point_ev": 0.768}, "mean_of_all_stacks": {"electron_barrier_ev": 2.257, "hole_barrier_ev": -0.528, "percent_with_a_gap": 81.25}, "partly_crystallised": false, "strongest_bragg_peak_of_the_cations": 0.256, "closest_pair_across_without_hydrogen": {"atoms": "S–O", "angstrom": 2.79}, "hydrogens_on_no_anion": 0, "oxygens_with_two_or_more_hydrogens": 1, "quench_ps": 15.3, "structure_from_learned_potential": {"lattice_angstrom": [[11.0, 0.0, 0.0], [-5.5, 9.526, 0.0], [0.0, 0.0, 24.87]], "sites_fractional": [["Mo", 0.1707, 0.6879, 0.0555], ["S", 0.8378, 0.355, 0.9939], ["S", 0.8399, 0.3565, 0.1193], ["Mo", 0.3345, 0.0183, 0.0568], ["S", 0.0034, 0.6883, 0.9931], ["S", 0.0053, 0.6903, 0.1181], ["Mo", 0.1702, 0.1873, 0.0566], ["S", 0.8356, 0.8536, 0.9933], ["S", 0.8384, 0.8567, 0.1188], ["Mo", 0.3364, 0.5208, 0.0572], ["S", 0.0059, 0.1892, 0.993], ["S", 0.0037, 0.1889, 0.1183], ["Mo", 0.5031, 0.8537, 0.0561], ["S", 0.1714, 0.5211, 0.9935], ["S", 0.1685, 0.5215, 0.1185], ["Mo", 0.5036, 0.3564, 0.0585], ["S", 0.1705, 0.0216, 0.9933], ["S", 0.1677, 0.0199, 0.1185], ["Mo", 0.6702, 0.689, 0.0571], ["S", 0.3383, 0.3546, 0.9954], ["S", 0.3348, 0.3534, 0.1205], ["Mo", 0.8394, 0.022, 0.0555], ["S", 0.5029, 0.6866, 0.9941], ["S", 0.5035, 0.6885, 0.1195], ["Mo", 0.6734, 0.1902, 0.0573], ["S", 0.3377, 0.855, 0.993], ["S", 0.3362, 0.8528, 0.1183], ["Mo", 0.8376, 0.5219, 0.0565], ["S", 0.5037, 0.1895, 0.9974], ["S", 0.5034, 0.1862, 0.1193], ["Mo", 0.0031, 0.8552, 0.0556], ["S", 0.6683, 0.5214, 0.9953], ["S", 0.672, 0.5232, 0.12], ["Mo", 0.0045, 0.3552, 0.0559], ["S", 0.671, 0.0226, 0.9945], ["S", 0.6746, 0.0237, 0.117], ["O", 0.091, 0.3993, 0.8039], ["N", 0.2267, 0.2095, 0.8042], ["N", 0.9921, 0.3499, 0.6427], ["Ti", 0.7698, 0.6535, 0.2898], ["Ti", 0.6377, 0.1466, 0.4674], ["N", 0.0745, 0.1354, 0.6047], ["O", 0.2804, 0.9234, 0.7849], ["La", 0.4907, 0.568, 0.3998], ["N", 0.3751, 0.164, 0.605], ["Ti", 0.9235, 0.3933, 0.8177], ["N", 0.647, 0.8102, 0.4284], ["La", 0.0536, 0.7352, 0.3955], ["O", 0.4044, 0.6096, 0.7729], ["N", 0.9279, 0.7952, 0.3215], ["O", 0.5319, 0.7765, 0.5381], ["N", 0.0275, 0.7403, 0.7458], ["La", 0.5436, 0.9507, 0.3723], ["La", 0.8179, 0.1097, 0.2447], ["Ti", 0.1837, 0.3593, 0.4988], ["Ti", 0.1856, 0.0368, 0.6197], ["O", 0.0298, 0.3722, 0.4855], ["O", 0.0763, 0.1934, 0.369], ["Ti", 0.8786, 0.0111, 0.5977], ["O", 0.2521, 0.4189, 0.5715], ["La", 0.5985, 0.1496, 0.8896], ["O", 0.5184, 0.31, 0.7073], ["O", 0.5518, 0.4233, 0.8015], ["N", 0.5512, 0.9093, 0.2309], ["O", 0.2507, 0.3459, 0.6913], ["N", 0.8138, 0.5244, 0.2546], ["Ti", 0.1977, 0.8724, 0.7165], ["O", 0.647, 0.2737, 0.5178], ["La", 0.1606, 0.9839, 0.2794], ["La", 0.9284, 0.5473, 0.6835], ["O", 0.4984, 0.6272, 0.6268], ["Ti", 0.5153, 0.7275, 0.2558], ["O", 0.972, 0.3416, 0.2842], ["O", 0.4217, 0.3039, 0.4154], ["O", 0.6769, 0.7174, 0.2464], ["O", 0.4223, 0.2183, 0.8877], ["Ti", 0.1183, 0.7652, 0.5629], ["O", 0.9567, 0.9109, 0.8287], ["O", 0.973, 0.8732, 0.4454], ["La", 0.491, 0.8555, 0.6329], ["O", 0.4277, 0.029, 0.3134], ["O", 0.2802, 0.7617, 0.5726], ["O", 0.4533, 0.9999, 0.4696], ["La", 0.8647, 0.3481, 0.5599], ["O", 0.7165, 0.4093, 0.8876], ["La", 0.8806, 0.9424, 0.3736], ["N", 0.317, 0.5892, 0.2487], ["O", 0.3329, 0.4481, 0.8733], ["La", 0.792, 0.1496, 0.7025], ["Ti", 0.696, 0.8971, 0.4933], ["Ti", 0.6179, 0.3125, 0.7686], ["N", 0.1711, 0.1844, 0.4755], ["La", 0.1856, 0.3279, 0.2782], ["O", 0.3133, 0.235, 0.3161], ["O", 0.5572, 0.0853, 0.6725], ["N", 0.3434, 0.5269, 0.4806], ["Ti", 0.0373, 0.9918, 0.5013], ["La", 0.0967, 0.7903, 0.8395], ["O", 0.0294, 0.0989, 0.2547], ["Ti", 0.539, 0.2263, 0.6462], ["Ti", 0.273, 0.5373, 0.8257], ["O", 0.7157, 0.3626, 0.627], ["N", 0.6422, 0.2089, 0.2468], ["La", 0.3939, 0.1886, 0.5083], ["N", 0.4851, 0.7334, 0.3271], ["O", 0.1869, 0.0067, 0.3782], ["O", 0.9734, 0.1133, 0.7499], ["Ti", 0.3874, 0.3238, 0.8448], ["La", 0.9191, 0.2899, 0.3912], ["O", 0.1278, 0.8373, 0.6365], ["La", 0.4956, 0.5205, 0.7103], ["N", 0.1633, 0.0308, 0.7012], ["N", 0.5644, 0.9122, 0.8737], ["La", 0.7571, 0.6639, 0.5943], ["Ti", 0.4744, 0.0374, 0.2437], ["N", 0.6675, 0.2084, 0.3979], ["O", 0.7533, 0.0719, 0.6075], ["O", 0.2437, 0.4854, 0.3568], ["La", 0.5847, 0.3048, 0.3341], ["O", 0.2697, 0.6914, 0.8436], ["O", 0.772, 0.0556, 0.3322], ["Ti", 0.9594, 0.5077, 0.2926], ["La", 0.328, 0.7463, 0.4809], ["O", 0.9586, 0.548, 0.8546], ["N", 0.7675, 0.0872, 0.4743], ["La", 0.8797, 0.8485, 0.7368], ["N", 0.8487, 0.901, 0.5361], ["O", 0.5651, 0.1449, 0.7968], ["O", 0.9406, 0.6045, 0.5837], ["O", 0.6406, 0.5431, 0.3417], ["O", 0.84, 0.876, 0.6454], ["N", 0.1558, 0.9546, 0.5426], ["O", 0.3172, 0.0155, 0.2143], ["O", 0.1328, 0.6751, 0.2982], ["O", 0.2903, 0.7607, 0.3875], ["O", 0.7462, 0.6169, 0.688], ["O", 0.5617, 0.5148, 0.5381], ["La", 0.4595, 0.8651, 0.7795], ["N", 0.9069, 0.4906, 0.3611], ["Ti", 0.2372, 0.1852, 0.3891], ["O", 0.3216, 0.8034, 0.6975], ["Ti", 0.2818, 0.6474, 0.3258], ["O", 0.839, 0.228, 0.8546], ["Ti", 0.1377, 0.3213, 0.6306], ["La", 0.0068, 0.1311, 0.8462], ["O", 0.6488, 0.9086, 0.7204], ["N", 0.8096, 0.3717, 0.7552], ["O", 0.1043, 0.7064, 0.4896], ["Ti", 0.1645, 0.1809, 0.7342], ["Ti", 0.4425, 0.5723, 0.551], ["H", 0.2694, 0.6016, 0.2156], ["H", 0.6792, 0.292, 0.2213], ["H", 0.805, 0.5167, 0.2138], ["H", 0.5498, 0.8979, 0.1898], ["H", 0.8197, 0.482, 0.8791], ["H", 0.6642, 0.4571, 0.8905], ["H", 0.4858, 0.8282, 0.8934], ["H", 0.6528, 0.9105, 0.8848]]}, "structure_after_r2scan": {"lattice_angstrom": [[11.0, 0.0, 0.0], [-5.5, 9.526, 0.0], [0.0, 0.0, 24.87]], "sites_fractional": [["Mo", 0.2051, 0.7342, 0.0545], ["S", 0.8708, 0.4005, 0.9936], ["S", 0.8734, 0.4023, 0.1196], ["Mo", 0.3707, 0.0672, 0.0565], ["S", 0.0371, 0.7343, 0.9925], ["S", 0.0402, 0.735, 0.1185], ["Mo", 0.2057, 0.2342, 0.0558], ["S", 0.8721, 0.9012, 0.993], ["S", 0.8726, 0.9019, 0.1194], ["Mo", 0.3709, 0.5666, 0.0557], ["S", 0.0397, 0.2342, 0.9924], ["S", 0.0392, 0.2354, 0.1187], ["Mo", 0.5378, 0.8997, 0.0553], ["S", 0.2047, 0.5663, 0.992], ["S", 0.2039, 0.5681, 0.1176], ["Mo", 0.5387, 0.4027, 0.0575], ["S", 0.2049, 0.0673, 0.9929], ["S", 0.2046, 0.0681, 0.1188], ["Mo", 0.7056, 0.7353, 0.0565], ["S", 0.3737, 0.4008, 0.9937], ["S", 0.3702, 0.401, 0.1197], ["Mo", 0.8736, 0.0681, 0.0558], ["S", 0.5385, 0.7332, 0.993], ["S", 0.5367, 0.7324, 0.1185], ["Mo", 0.7059, 0.2358, 0.0576], ["S", 0.3728, 0.9027, 0.992], ["S", 0.3709, 0.899, 0.1175], ["Mo", 0.8716, 0.5677, 0.0562], ["S", 0.5387, 0.2366, 0.9965], ["S", 0.5371, 0.2338, 0.1202], ["Mo", 0.0387, 0.9017, 0.0561], ["S", 0.7044, 0.5689, 0.9942], ["S", 0.7066, 0.5698, 0.1197], ["Mo", 0.0381, 0.4009, 0.0554], ["S", 0.7063, 0.0687, 0.9941], ["S", 0.7064, 0.0673, 0.1184], ["O", 0.0786, 0.3821, 0.804], ["N", 0.2223, 0.1921, 0.8033], ["N", 0.9823, 0.3264, 0.6407], ["Ti", 0.7632, 0.648, 0.2873], ["Ti", 0.6133, 0.1398, 0.4665], ["N", 0.0683, 0.1185, 0.6057], ["O", 0.2654, 0.8979, 0.7847], ["La", 0.4925, 0.5716, 0.3986], ["N", 0.3616, 0.1277, 0.6042], ["Ti", 0.9115, 0.3759, 0.8192], ["N", 0.6451, 0.82, 0.4282], ["La", 0.042, 0.7229, 0.3941], ["O", 0.3981, 0.5889, 0.7744], ["N", 0.9204, 0.7921, 0.3191], ["O", 0.5204, 0.7643, 0.5377], ["N", 0.0087, 0.7142, 0.7464], ["La", 0.5358, 0.9443, 0.37], ["La", 0.8164, 0.1023, 0.2472], ["Ti", 0.1735, 0.3462, 0.4979], ["Ti", 0.1697, 0.0068, 0.6196], ["O", 0.0268, 0.3701, 0.4853], ["O", 0.0767, 0.1926, 0.3714], ["Ti", 0.8692, 0.01, 0.5961], ["O", 0.2488, 0.3954, 0.5699], ["La", 0.5822, 0.1322, 0.8886], ["O", 0.4981, 0.291, 0.7077], ["O", 0.5471, 0.3938, 0.8085], ["N", 0.5477, 0.9057, 0.2311], ["O", 0.2446, 0.3282, 0.6915], ["N", 0.8057, 0.5175, 0.2515], ["Ti", 0.1804, 0.8424, 0.7165], ["O", 0.6256, 0.2702, 0.5166], ["La", 0.1593, 0.9803, 0.2806], ["La", 0.9083, 0.5259, 0.6815], ["O", 0.4663, 0.6172, 0.629], ["Ti", 0.5098, 0.7203, 0.2545], ["O", 0.9672, 0.3357, 0.2812], ["O", 0.4208, 0.3013, 0.4179], ["O", 0.6705, 0.7087, 0.2418], ["O", 0.3973, 0.1882, 0.8929], ["Ti", 0.0975, 0.7304, 0.5628], ["O", 0.9416, 0.8929, 0.8282], ["O", 0.9601, 0.8523, 0.4468], ["La", 0.4636, 0.8377, 0.6296], ["O", 0.4156, 0.0259, 0.31], ["O", 0.2629, 0.7282, 0.5707], ["O", 0.4634, 0.9605, 0.4653], ["La", 0.8411, 0.3126, 0.5591], ["O", 0.7007, 0.4007, 0.8959], ["La", 0.8824, 0.9399, 0.3758], ["N", 0.3132, 0.5785, 0.2473], ["O", 0.3178, 0.4234, 0.8749], ["La", 0.7796, 0.1334, 0.7012], ["Ti", 0.6768, 0.9078, 0.4929], ["Ti", 0.5997, 0.2853, 0.7673], ["N", 0.1644, 0.1707, 0.4769], ["La", 0.1824, 0.3224, 0.2834], ["O", 0.3114, 0.2285, 0.3189], ["O", 0.5315, 0.0543, 0.6838], ["N", 0.3429, 0.5082, 0.481], ["Ti", 0.0257, 0.9744, 0.5019], ["La", 0.078, 0.7683, 0.8371], ["O", 0.0317, 0.097, 0.2537], ["Ti", 0.5178, 0.1923, 0.6507], ["Ti", 0.2631, 0.5163, 0.8258], ["O", 0.7001, 0.312, 0.6331], ["N", 0.6412, 0.2026, 0.2423], ["La", 0.4111, 0.2608, 0.5183], ["N", 0.4803, 0.7258, 0.3255], ["O", 0.1721, 0.9966, 0.3788], ["O", 0.9704, 0.1001, 0.7474], ["Ti", 0.3741, 0.2999, 0.8477], ["La", 0.9026, 0.2795, 0.3938], ["O", 0.1157, 0.8042, 0.6384], ["La", 0.4867, 0.5095, 0.7064], ["N", 0.1479, 0.0033, 0.7008], ["N", 0.5558, 0.8991, 0.879], ["La", 0.7675, 0.6744, 0.5877], ["Ti", 0.4708, 0.0353, 0.2415], ["N", 0.6524, 0.1974, 0.3959], ["O", 0.7304, 0.0552, 0.6081], ["O", 0.2387, 0.4851, 0.3589], ["La", 0.5713, 0.2973, 0.3356], ["O", 0.2637, 0.6701, 0.8454], ["O", 0.7737, 0.0537, 0.3338], ["Ti", 0.9503, 0.4969, 0.2909], ["La", 0.3075, 0.7185, 0.4778], ["O", 0.9453, 0.5257, 0.8586], ["N", 0.76, 0.1086, 0.4819], ["La", 0.8649, 0.8382, 0.7341], ["N", 0.8356, 0.91, 0.5315], ["O", 0.5472, 0.1199, 0.7988], ["O", 0.918, 0.5747, 0.5827], ["O", 0.6347, 0.5397, 0.3401], ["O", 0.829, 0.8702, 0.6419], ["N", 0.1046, 0.9069, 0.5496], ["O", 0.3135, 0.012, 0.2107], ["O", 0.124, 0.6625, 0.2947], ["O", 0.2817, 0.7546, 0.3843], ["O", 0.7345, 0.6031, 0.6798], ["O", 0.5533, 0.5041, 0.5469], ["La", 0.4507, 0.8461, 0.7782], ["N", 0.8966, 0.4816, 0.3595], ["Ti", 0.2323, 0.177, 0.3934], ["O", 0.3071, 0.7729, 0.6995], ["Ti", 0.2748, 0.642, 0.3249], ["O", 0.8259, 0.2103, 0.8565], ["Ti", 0.132, 0.3041, 0.6306], ["La", 0.9934, 0.1143, 0.8427], ["O", 0.66, 0.8952, 0.7296], ["N", 0.7925, 0.3502, 0.757], ["O", 0.0892, 0.6889, 0.4881], ["Ti", 0.1605, 0.1608, 0.7326], ["Ti", 0.4315, 0.567, 0.5534], ["H", 0.2593, 0.5887, 0.2158], ["H", 0.689, 0.3049, 0.2303], ["H", 0.8016, 0.5163, 0.2105], ["H", 0.553, 0.8981, 0.1901], ["H", 0.8041, 0.4612, 0.8862], ["H", 0.6526, 0.4296, 0.8703], ["H", 0.4731, 0.8054, 0.8908], ["H", 0.6412, 0.8862, 0.8813]]}, "definitions": "The barrier for holes is the channel's valence edge less the insulator's, and that for electrons is the insulator's conduction edge less the channel's. By our own rule, the glass's valence edge passes over one filled level for every 20 anions, which in oxides usually puts it 0.2 to 0.7 eV under the highest, and with nitrogen can put it further. Its conduction edge passes over up to as many empty levels that are spread over fewer than ten atoms.", "run_times": ["r²SCAN and HSE06 on the channel in our DFT code, 2 runs (3 to 12 atoms): 8 to 30 s each on 16 vCPUs (AMD EPYC, Intel Xeon).", "melt, quench and vibrations of the glass with PET-MAD, 6 runs (101 atoms): 1,423 to 3,233 s each on 4 vCPUs (AMD EPYC).", "r²SCAN relaxation of the glass in our DFT code, 6 runs (101 atoms): 284 to 689 s each on 16 vCPUs (AMD EPYC, Intel Xeon).", "levels of the glass in our DFT code, once with HSE06 and twice with dielectric-dependent PBE0, 6 runs (101 atoms): 313 to 1,144 s each on 16 vCPUs (AMD EPYC, Intel Xeon).", "melt and quench of the film with PET-MAD, 16 runs (122 atoms): 1,397 to 2,246 s each on 4 vCPUs (AMD EPYC).", "relaxation of the sheet on the film with PET-MAD and D3, 16 runs (158 atoms): 361 to 714 s each on 4 vCPUs (AMD EPYC).", "r²SCAN+rVV10 relaxation of the stack in our DFT code, 16 runs (158 atoms): 100 to 171 s each on 16 vCPUs (AMD EPYC, Intel Xeon)."]}